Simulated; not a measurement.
{"formula": "Na2BiInCl6", "space_group": "R3", "property": "electric field gradients and quadrupole couplings", "method": {"name": "r²SCAN+rVV10", "program": "dft", "known_error": "In our tests on 74 crystals, 83 quadrupole couplings of various elements lay typically 10% from the measured ones, and within 25% four times in five, though small ones can be far off."}, "notes": ["The gradients are for atoms at rest. Vzz is the tensor's principal value of largest size. A coupling is the size of eQVzz/h, for the isotope's tabulated quadrupole moment Q (Stone, IAEA, INDC(NDS)-0833, 2021, and for Bi arXiv:2503.19488). A site's number counts its element's sites in the structure's order. The gradients are calculated with harder PAW data than usual, which can change the gradients at elements other than Bi by about a tenth.", "Spin–orbit coupling is left out, which can move the gradients at and beside Bi and In. In our tests it moved some heavy elements' by next to nothing, and Bi's in Bi₂Se₃ by over half.", "The remaining notes are on the crystal's structure and ground state.", "Without spin–orbit coupling, the gap in r²SCAN+rVV10 of a compound of Pb, Bi or Po can be far wider than the real one, as it is in PbTe and Bi₂Te₃.", "With spin–orbit coupling a gap in r²SCAN+rVV10 is usually too narrow, so it needn't be nearer the real one than the gap without."], "structure": {"cell": {"a": 7.153, "c": 19.02}, "sites": [["Na", "3a", 0, 0, 0], ["Na", "3a", 0, 0, 0.4824], ["Bi", "3a", 0, 0, 0.6805], ["In", "3a", 0, 0, 0.2023], ["Cl", "9b", 0.0144, 0.3459, 0.7509], ["Cl", "9b", 0.0212, 0.6025, 0.2548]], "relaxed_in": "r²SCAN+rVV10", "starting_structure": "a calculated one from the Alexandria database"}, "values": {"sites": {"Na1": {"Vzz_1e21_V_per_m2": 0.135, "asymmetry": 0.0, "isotope": "23Na", "quadrupole_coupling_size_MHz": 0.34, "highest_NQR_line_MHz": 0.17}, "Na2": {"Vzz_1e21_V_per_m2": 0.145, "asymmetry": 0.0, "isotope": "23Na", "quadrupole_coupling_size_MHz": 0.364, "highest_NQR_line_MHz": 0.182}, "Bi": {"Vzz_1e21_V_per_m2": -2.4, "asymmetry": 0.0, "Vzz_axis": "along c", "isotope": "209Bi", "quadrupole_coupling_size_MHz": 24.5, "highest_NQR_line_MHz": 4.08}, "In": {"Vzz_1e21_V_per_m2": 1.52, "asymmetry": 0.0, "isotope": "115In", "quadrupole_coupling_size_MHz": 28.4, "highest_NQR_line_MHz": 4.73}, "Cl1": {"Vzz_1e21_V_per_m2": 8.4, "asymmetry": 0.32, "isotope": "35Cl", "quadrupole_coupling_size_MHz": 16.6, "highest_NQR_line_MHz": 8.44}, "Cl2": {"Vzz_1e21_V_per_m2": 9.35, "asymmetry": 0.13, "isotope": "35Cl", "quadrupole_coupling_size_MHz": 18.5, "highest_NQR_line_MHz": 9.27}}}, "ground_state": {"method": "r²SCAN+rVV10", "program": "dft", "energy_above_hull_meV_per_atom": 75, "magnetic_order": "none"}, "notes_on_the_results": {"notes": ["By Löwdin's projections, Bi's p orbital along the axis of Vzz holds 0.61 electrons, and the two across it 0.60 each on average. These counts move charge from anions to cations, so they compare only between sites with like neighbours, and to about 0.03 electron. In our tests an imbalance of under 0.2 electron followed the gradient poorly."]}, "run_times": {"this_property": ["r²SCAN+rVV10 single point with electric field gradients (10 atoms, 162 k-points, 800 eV cutoff): 1.8 min on 4 vCPUs (Intel Xeon).", "r²SCAN+rVV10 single point (10 atoms, 162 k-points): 45 s on 4 vCPUs (Intel Xeon).", "Together these used 10 vCPU-minutes."]}}